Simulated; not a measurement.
{"formula": "LiBa2AlS4", "space_group": "P2_1/m", "property": "relaxed structure and formation energy", "method": {"name": "r²SCAN+rVV10", "program": "dft", "known_error": "On compounds with a large volume per atom in our tests, it missed measured formation enthalpies by 0.06 eV per atom and volumes by 1.7% on average. Its competing phases and elements may have used any of our builds. Put on one zero, their energies agreed within 0.13 meV per atom in nine of ten, but about one magnetic run in fifty ended in another state."}, "notes": ["A learned potential took the relaxation's first steps, and DFT finished it. No distortion of lower symmetry was looked for, except any that an order of spins or orbitals brings, so the crystal may be unstable against one.", "The hull is built from a list of measured and predicted phases of these elements, in the same method. Most of those were relaxed by a learned potential and then loosely by DFT, which in a few left the potential's cell as it was.", "A label such as Ba1 counts that element's sites, in the structure's order.", "The formation energy is relative to bcc Li, bcc Ba, fcc Al and orthorhombic S₈.", "Our list of phases has no other structure of this formula, so none was compared.", "The gap in r²SCAN+rVV10 is typically 20 to 30% too narrow, by our tests."], "values": {"formation_energy_eV_per_atom": -2.006, "energy_above_hull_meV_per_atom": 0, "cohesive_energy_eV_per_atom": 4.77, "band_gap_eV": 2.59, "gap_is_direct": false, "least_direct_gap_eV": 2.7, "density_g_per_cm3": 3.69, "volume_Å3_per_atom": 24.6, "magnetic_order": "none", "dimensions_of_bonding": 3, "is_polar": false, "nearest_neighbours_Å": {"Al–S": 2.24, "Li–S": 2.37, "Ba–S": 3.15}, "neighbours": {"Li": "4 S (2 at 2.37 and 2 at 2.51 Å) [LiS₄ tetrahedron, angles 95 to 121°]", "Ba1": "8 S at 3.16 to 3.61 Å and 1 Li at 3.61 Å", "Ba2": "8 S (6 at 3.15 to 3.23 and 2 at 3.63 Å)", "Al": "4 S (2 at 2.24, 1 at 2.26 and 1 at 2.27 Å) [AlS₄ tetrahedron, angles 100 to 116°]", "S1": "1 Al at 2.26 Å, 1 Li at 2.51 Å and 4 Ba (1 at 3.19, 1 at 3.27 and 2 at 3.63 Å)", "S2": "1 Al at 2.27 Å, 1 Li at 2.51 Å and 4 Ba (1 at 3.15, 1 at 3.21 and 2 at 3.61 Å)", "S3": "1 Al at 2.24 Å, 1 Li at 2.37 Å and 4 Ba (2 at 3.16 and 2 at 3.23 Å)"}, "shortest_distances_of_other_pairs_Å": {"Ba–Al": 3.73}, "lowest_mixture_of_other_formulas": [{"formula": "Ba5Al2S8", "space_group": "Cmce", "share_of_atoms": 0.75, "formation_energy_eV_per_atom": -2.154, "structure_is_by_analogy": true}, {"formula": "Li5AlS4", "space_group": "Pmmn", "share_of_atoms": 0.25, "formation_energy_eV_per_atom": -1.495, "structure_is_by_analogy": true}], "energy_above_that_mixture_meV_per_atom": -16}, "structure": {"cell": {"a": 7.207, "b": 6.938, "c": 8.212, "beta": 106.55}, "sites": [["Li", "2e", 0.2179, 0.25, 0.3054], ["Ba", "2e", 0.741, 0.25, 0.4355], ["Ba", "2e", 0.7604, 0.25, 0.9406], ["Al", "2e", 0.2203, 0.25, 0.8028], ["S", "2e", 0.3911, 0.25, 0.0807], ["S", "2e", 0.3998, 0.25, 0.6157], ["S", "4f", 0.0128, 0.0027, 0.7465]], "relaxed_in": "r²SCAN+rVV10", "before_relaxation": {"source": "a calculated one from the Open Quantum Materials Database", "space_group": "P2_1/m", "cell": {"a": 7.244, "b": 6.998, "c": 8.273, "beta": 106.56}, "sites": [["Li", "2e", 0.2169, 0.25, 0.305], ["Ba", "2e", 0.7409, 0.25, 0.4354], ["Ba", "2e", 0.7611, 0.25, 0.9409], ["Al", "2e", 0.2216, 0.25, 0.803], ["S", "2e", 0.392, 0.25, 0.0807], ["S", "2e", 0.4015, 0.25, 0.6162], ["S", "4f", 0.0131, 0.003, 0.7464]]}}, "notes_on_the_results": {"notes": ["Through its 4 S, Li shares edges with 7 Ba, and corners with 2 Ba and 4 Al. Through its 8 S, Ba1 shares faces with 2 Ba, edges with 4 Li, 6 Ba and 3 Al, and corners with 6 Ba and 2 Al. Through its 8 S, Ba2 shares faces with 2 Ba, edges with 3 Li, 6 Ba and 4 Al, and corners with 2 Li and 6 Ba. Through its 4 S, Al shares edges with 7 Ba, and corners with 4 Li and 2 Ba.", "The relaxed crystal is itself among the listed phases, one from OQMD.", "No moments survive from a start with parallel spins.", "The band gap is indirect, from Γ to the zone-boundary point k = (0.5, 0, 0). The least direct gap lies at the zone-boundary point k = (0.5, 0, 0). Here k is in the reciprocal axes of the conventional cell."]}, "run_times": {"relaxation_and_ground_state": ["r²SCAN+rVV10 single point (16 atoms, 24 k-points, spin-polarised): 18 s on 4 vCPUs (AMD EPYC).", "r²SCAN+rVV10 single point (16 atoms, 96 k-points): 8 s on 16 vCPUs (AMD EPYC).", "r²SCAN+rVV10 relaxation (16 atoms, 24 k-points, 5 steps): 7 s on 16 vCPUs (AMD EPYC).", "r²SCAN+rVV10 single point with band energies, 2 runs (16 atoms, 24 k-points): 6 s (bands at 31 k-points) and 13 s (bands at 85 k-points) on 16 vCPUs (AMD EPYC).", "r²SCAN+rVV10 single point with band energies (16 atoms, 24 k-points, bands at 10 k-points): 6 s on 4 vCPUs (AMD EPYC).", "Together these used 11 vCPU-minutes."]}}